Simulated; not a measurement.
{"formula": "BiMg2CrO6", "space_group": "Cmcm", "property": "effective masses", "method": {"name": "r²SCAN+U without spin–orbit coupling or phonons, as the bare bands' conductivity masses, averaged over each edge's carriers at 300 K", "program": "The DFT code and BoltzTraP2 26.3.1", "known_error": "We have no test on magnets, whose masses depend strongly on the functional and the U."}, "notes": ["A carrier's mass is the harmonic mean over directions.", "The distance to the next band is the least at one k-point, among the states within 0.1 eV of the edge.", "A density-of-states mass is that of one band with both spins which would hold as many carriers.", "The moments are held in their order, which a real crystal may have lost at 300 K. Another order, even of nearly the same energy, can halve or double a heavy mass.", "These masses can depend strongly on the U, and with the same U two codes differed by a quarter in one of our tests. Real carriers in such a crystal may hop as small polarons, which are left out.", "Coordinates of k are in the reciprocal axes of the conventional cell.", "The remaining notes are on the crystal's structure and ground state.", "r²SCAN+U can choose the wrong magnetic order, or give one to a crystal that really has none."], "caution": "Some of these results are doubtful; see the notes after them.", "structure": {"cell": {"a": 7.923, "b": 12.336, "c": 5.4}, "sites": [["Bi", "4c", 0, 0.0928, 0.25], ["Mg", "8g", 0.1936, 0.4112, 0.25], ["Cr", "4c", 0, 0.6974, 0.25], ["O", "8e", 0.1687, 0, 0], ["O", "8f", 0, 0.3843, 0.0073], ["O", "8g", 0.1695, 0.7781, 0.25]], "relaxed_in": "r²SCAN+U (U = 1 eV on Cr)", "starting_structure": "a calculated one from the Open Quantum Materials Database"}, "values": {"electron_mass_mₑ": 2.5, "electron_masses_by_direction_mₑ": {"along c": 1.3, "along b": 3.4, "along a": 6.9}, "electron_density_of_states_mass_mₑ": 1.8, "effective_density_of_conduction_states_at_300_K_per_cm3": 6e+19, "conduction_bottom_at": "Γ", "distance_to_the_next_conduction_band_of_its_spin_eV": 0.22, "distance_to_the_conduction_bottom_of_the_other_spin_eV": 0.9, "hole_mass_mₑ": 3.0, "hole_masses_by_direction_mₑ": {"along c": 2.0, "along a": 2.1, "along b": 28}, "hole_density_of_states_mass_mₑ": 2.3, "effective_density_of_valence_states_at_300_K_per_cm3": 8.8e+19, "valence_top_at": "zone-boundary point k = (0, 1, 0)", "distance_to_the_next_valence_band_of_its_spin_eV": 0.31, "distance_to_the_valence_top_of_the_other_spin_eV": 2.23}, "ground_state": {"method": "r²SCAN+U", "program": "dft", "energy_above_hull_meV_per_atom": 58, "magnetic_order": "ferromagnetic", "kind_of_order_is_decided_in_this_method": false}, "notes_on_the_results": {"notes": ["The gap of these bands, 0.17 eV, is well under HSE06's, 1.87, but HSE06 can overstate the gaps of such compounds, so either may be the nearer.", "The real crystal may be a metal, without these band edges.", "The remaining notes are on the crystal's structure and ground state.", "The magnetic order is undecided, since the lowest states are too close to rank with confidence.", "The gap depends on the order: in r²SCAN+U and on the same k-points, another state, with opposed spins and no net moment, has a gap that is 0.13 eV wider.", "In our tests on oxides of tetravalent or pentavalent Cr, so narrow a gap in r²SCAN with a U was typically a quarter of HSE06's. So it may be several times too narrow, though the only one that we could set against measurement was too wide."]}, "run_times": {"this_property": ["r²SCAN+U single point with band energies, 5 runs (20 atoms, 160 k-points, spin-polarised): from 42 s (bands at 44 k-points) to 1.7 min (bands at 320 k-points) on 16 vCPUs (AMD EPYC), summing to 6.2 min.", "BoltzTraP2, band interpolation and Boltzmann transport (20 atoms, 4 bands, 447 irreducible k-points): 6 s on 4 vCPUs (AMD EPYC).", "Together these used 99 vCPU-minutes."]}}